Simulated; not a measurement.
{"formula": "Ni2ScGeO6", "space_group": "P1", "property": "altermagnetism and spin splitting", "method": {"name": "r²SCAN+U (U = 2.4 eV on Ni)", "program": "dft", "known_error": "Its classing of a given order agreed with a second analysis for all 137 antiferromagnets in our tests, so it is as sure as the calculated order and structure."}, "notes": ["The remaining notes are on the crystal's structure and ground state.", "In our tests on oxides of divalent Mn or Ni, the gap in r²SCAN with a U was mostly too narrow, by up to 1.8 eV.", "r²SCAN+U can choose the wrong magnetic order, or give one to a crystal that really has none."], "structure": {"cell": {"a": 4.94, "b": 4.993, "c": 5.387, "alpha": 62.63, "beta": 89.63, "gamma": 61.44}, "sites": [["Ni", "1a", 0, 0, 0], ["Ni", "1a", 0.492, 0.0223, 0.4677], ["Sc", "1a", 0.2066, 0.593, 0.602], ["Ge", "1a", 0.6921, 0.6135, 0.0699], ["O", "1a", 0.0673, 0.1473, 0.2574], ["O", "1a", 0.2956, 0.0891, 0.8007], ["O", "1a", 0.4265, 0.5084, 0.278], ["O", "1a", 0.6099, 0.5132, 0.7896], ["O", "1a", 0.7929, 0.8022, 0.2616], ["O", "1a", 0.8926, 0.8209, 0.7993]], "relaxed_in": "r²SCAN+U (U = 2.4 eV on Ni)", "starting_structure": "a calculated one from the Alexandria database"}, "values": {"is_altermagnet": false, "largest_spin_moment_within_a_sphere_μB": 1.63}, "ground_state": {"method": "r²SCAN+U", "program": "dft", "energy_above_hull_meV_per_atom": 70, "magnetic_order": "antiferromagnetic"}, "notes_on_the_results": {"notes": ["In the calculated order, spins are parallel out to 3.59 Å, and opposed in all of the Ni1–Ni2 pairs at 3.68 Å and in none at 3.75 Å. An element's sites are numbered as they come in the structure. The real crystal's pattern can be another.", "It isn't an altermagnet, since a translation takes one spin's atoms to the other's, which makes the two spins' bands the same at every k-point. None of the orders that were searched is one."]}}